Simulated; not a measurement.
{"material": "amorphous Ti₈₄Zr₁₆ oxide", "family": "amorphous high-κ oxides", "design": {"base": "Ti", "second": "Zr", "second_percent": 16, "third": null, "third_percent": 0, "fourth": null, "fourth_percent": 0, "nitrogen": 0}, "nominal_atomic_percent": {"O": 66.67, "Ti": 28.0, "Zr": 5.33}, "method": "The learned potential PET-MAD-S 1.6 cooled 6 melts of about 100 atoms (starting temperature 2900 to 3200 K) at 64 to 71 K/ps, with its pressure corrected to DFT's, to 45% of their starting temperature, and then to 300 K in a few ps. r²SCAN+rVV10 then relaxed each glass's atoms and volume at 0 K. Springs kept the hot anions from pairing. So fast a quench leaves more disorder than a real glass has, and the composition may really crystallise or unmix. VASP then calculated the cells in r²SCAN+rVV10 at one k-point, without spin. A cell counts as relaxed if no force is over 0.15 eV/Å. A learned potential proposes how the ions follow a strain or a field, and directions in which it slides are pinned. That can leave one cell's modulus a fifth too high. The moduli are Voigt's averages, an upper bound. Neighbours are counted within 1.32 times the cation's usual distance to its three nearest anions, and their means are over the cations. The mean bond length averages each kind of bond's median. The formation energy is from the elements' crystals and molecules, whose runs had their own cutoff and k-meshes, with no correction. The electrons' responses are plain r²SCAN's. The spectrum is of independent electrons on a finer mesh, with the empty bands raised by HSE06's shift. Tauc's line is fitted where α is 30,000 to 200,000 per cm, and no gap is given where it ends well below the cells' lowest transitions. The index is at 633 nm, from ε∞ in a finite field, with that spectrum's dispersion.", "check_against_measurements": {"summary": "Against measurements on dense films and bulk glasses of oxides and oxynitrides, this method's mean error, and its root-mean-square error in a change, were: density 1% low and 5% (45 cases); Young's modulus 18% low and 21% (29 cases); index 1% high and 3% (34 cases); dielectric constant κ 3% low and 37% (76 cases); Tauc gap 13% low and 23% (31 cases, and 1 with no value). Over amorphous materials of all sorts, they were 1% high and 2% for 50 bond lengths, and 1% high and 13% for 53 coordination numbers. No formation energy or thermal conductivity was compared.", "properties": {"density": {"bar": "met", "least_change_taken_as_resolved": "12%"}, "Young's modulus": {"bar": "missed, with an error in a change of 21% (23% among films), against a bar of 11% and 64% for predicting no change", "least_change_taken_as_resolved": "26%"}, "refractive index": {"bar": "missed, with an error in a change of 4.1% among films, against a bar of 3.5% and 19% for predicting no change", "least_change_taken_as_resolved": "7%"}, "dielectric constant κ": {"bar": "missed, with an error in a change of 37% (45% among films), against a bar of 15% and 90% for predicting no change", "least_change_taken_as_resolved": "57%"}, "Tauc gap": {"bar": "missed, with an error in a change of 23%, against a bar of 9% and 39% for predicting no change", "least_change_taken_as_resolved": "26%"}, "mean bond length": {"bar": "missed, with an error in a change of 2.7% among films, against a bar of 2% and 22% for predicting no change", "least_change_taken_as_resolved": "4%"}, "mean coordination number": {"bar": "missed, with an error in a change of 13% (15% among films), against a bar of 10% and 69% for predicting no change", "least_change_taken_as_resolved": "17%"}}}, "density_g_per_cm3": {"mean": 4.285, "standard_error": 0.049, "cells": 6}, "youngs_modulus_gpa": {"mean": 126.105, "standard_error": 6.462, "cells": 6}, "refractive_index": {"mean": 2.412, "standard_error": 0.022, "cells": 4}, "static_dielectric_constant": {"mean": 31.12, "standard_error": 2.368, "cells": 4}, "tauc_gap_ev": {"mean": 4.049, "standard_error": 0.072, "cells": 4}, "mean_coordination": {"mean": 5.89, "standard_error": 0.052, "cells": 6}, "mean_bond_length_angstrom": {"mean": 1.983, "standard_error": 0.003, "cells": 6}, "formation_energy_ev_per_atom": {"mean": -3.352, "standard_error": 0.004, "cells": 6}, "reuss_lower_bound_on_youngs_modulus_gpa": 103.383, "neighbours": {"O": {"Ti": {"number": 2.38, "median_distance_angstrom": 1.942}, "Zr": {"number": 0.565, "median_distance_angstrom": 2.156}}, "Ti": {"O": {"number": 5.667, "median_distance_angstrom": 1.942}}, "Zr": {"O": {"number": 7.062, "median_distance_angstrom": 2.156}}}, "spectrum": {"note": "Near and below the gap it includes the defect states that so fast a quench leaves.", "photon_energy_ev": [3.0, 3.5, 4.0, 4.5, 5.0, 5.5, 6.0, 6.5, 7.0], "epsilon_2": [0.0, 0.0, 0.016, 1.101, 4.219, 6.428, 7.172, 6.768, 6.244]}, "notes_on_the_results": {"remarks": ["HSE06's highest filled and lowest empty levels at Γ, which may be a defect's, lie 4.12, 4.03, 4.16, 4.08 eV apart in the cells. It puts the six levels on each side of the gap 1.19 eV further apart, on average, than r²SCAN does.", "Tauc's line is fitted to the cells' mean r²SCAN spectrum of independent electrons, raised by that much, where α is 30,000 to 200,000 cm⁻¹. α first reaches 10,000 cm⁻¹ at 4.20 eV and 100,000 cm⁻¹ at 4.60 eV.", "The cells' own indices are 2.355, 2.460, 2.421, 2.410, and those cells' mean density is 4.254 g/cm³."]}, "run_times": ["melt and quench on the learned potential PET-MAD-S 1.6 (with VASP's single points, to correct its pressure), 6 runs (99 to 102 atoms): 4,089 to 6,876 s each on 4 vCPUs (AMD EPYC, Intel Xeon).", "r²SCAN+rVV10 relaxation in VASP, 6 runs (99 to 102 atoms): 450 to 7,457 s each on 16 vCPUs (AMD EPYC, Intel Xeon).", "r²SCAN response to a field in VASP, 4 runs (99 to 102 atoms): 973 to 2,160 s each on 16 vCPUs (AMD EPYC, Intel Xeon).", "r²SCAN+rVV10 force constants in VASP, 4 runs (99 to 102 atoms): 817 to 1,548 s each on 16 vCPUs (AMD EPYC, Intel Xeon).", "r²SCAN+rVV10 elastic constants in VASP, 6 runs (99 to 102 atoms): 1,813 to 4,599 s each on 16 vCPUs (AMD EPYC, Intel Xeon).", "HSE06 levels in VASP, 4 runs (99 to 102 atoms): 216 to 424 s each on 16 vCPUs (AMD EPYC, Intel Xeon).", "r²SCAN optical spectrum in VASP, 4 runs (99 to 102 atoms): 732 to 1,068 s each on 16 vCPUs (AMD EPYC, Intel Xeon)."]}